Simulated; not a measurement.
{"formula": "ScSbSe3", "space_group": "P2_1/m", "property": "point defect", "of": {"defect": "Te on Sb's site"}, "method": {"name": "DD-RSH-CAM supercell at one k-point, with the atoms held where r²SCAN+rVV10 left them after a search in PBEsol, and corrected for its size", "program": "VASP 6.6.1, with our DFT code for the band gap and the permittivities, and pydefect 0.10.1 for the correction", "known_error": "Seventeen donors' levels were 0.19 eV from measured ones on average, but the six deeper than 0.1 eV were 0.4 off and the worst 1.7."}, "notes": ["Charges from +1 to −1 were calculated, in a supercell of 50 atoms whose images lie 10.5 Å apart. There, at one mean-value k-point, away from Γ, VASP relaxed twelve defect structures with PBEsol, and then, with r²SCAN+rVV10, the best at each charge that the defect held. A relaxation stops, often at its first step in the second functional, once it is predicted to gain under 4 meV more in the first or 8 meV in the second, and that gain is counted. One that runs out of steps may have up to 50 meV left. The size correction (after Kumagai and Oba) uses a static permittivity of 8 to 26 by axis.", "VASP then ran DD-RSH-CAM on four of the defect's structures and on the perfect cell, with the atoms held. Those are the states that were stable in r²SCAN or might become so, and the hybrid hasn't tested any other charge. The valence-band top is the perfect cell's highest level, moved by r²SCAN's step from its k-point to the true top, and the gap of 1.2 eV is DD-RSH-CAM's by our DFT code. These values leave out spin–orbit coupling, which narrows the ground state's gap by 0.04 eV. DD-RSH-CAM's share of exact exchange falls from 100% at short range to 10% at long range, which is the inverse of the crystal's electronic permittivity, and is half way between at 0.4 Å.", "Only the nearest neighbours are listed, so longer bonds may be left out.", "The remaining notes are on the crystal's structure and ground state.", "Without spin–orbit coupling, a narrow gap in r²SCAN+rVV10 of a compound of Sb, Te, Hg or Tl can be too wide as well as too narrow."], "values": {"host_band_gap_eV": 1.24, "stable_charges": [1, -1], "transition_levels": [{"charges": "+1/-1", "above_valence_band_eV": 0.37, "below_conduction_band_eV": 0.87}]}, "structure": {"cell": {"a": 7.007, "b": 3.888, "c": 9.657, "beta": 89.94}, "sites": [["Sc", "2e", 0.0688, 0.25, 0.326], ["Sb", "2e", 0.4195, 0.25, 0.7017], ["Se", "2e", 0.0876, 0.25, 0.8323], ["Se", "2e", 0.397, 0.25, 0.1587], ["Se", "2e", 0.7772, 0.25, 0.5095]], "relaxed_in": "r²SCAN+rVV10", "starting_structure": "a calculated one from the Alexandria database"}, "ground_state": {"method": "r²SCAN+rVV10", "program": "our DFT code", "energy_above_hull_meV_per_atom": 27, "magnetic_order": "none"}, "notes_on_the_results": {"notes": ["As the Fermi level rises through the gap, the defect's charge goes from +1 to −1. (+1/−1) lies 0.37 eV above the valence-band top and 0.87 eV below the conduction-band bottom. It takes more than one electron at once (negative U), and there the charge 0 lies 0.12 eV higher.", "Counting from the valence-band top, the study from r²SCAN+rVV10's energies, in HSE06's gap of 1.1 eV, has (+1/0) at 0.23 eV; (0/−1) at 0.29 eV. That puts (+1/0) 0.90 eV and (0/−1) 0.84 eV below HSE06's conduction-band bottom. That study's energy at a charge of 0 isn't plain r²SCAN's, whose self-interaction tends to spread a carrier. The trapped hole's energy is taken from its orbital, as calculated in the same structure without that carrier.", "At a charge of +1, it has 6 Se at 2.58 to 3.13 Å, where Sb had 6 Se at 2.64 to 3.14 Å. At a charge of −1, it has 3 Se at 2.73 Å, where Sb had 6 Se at 2.64 to 3.14 Å (of which 3 Se are now 3.76 to 3.82 Å away), and lies 1.0 Å off the site."]}, "run_times": {"this_property": ["Our DFT code, r²SCAN DFPT permittivity and Born charges with their ground state (10 atoms, 96 k-points, further k-points of its own for the field's response): 43 s on 16 vCPUs (AMD EPYC).", "Our DFT code, RPA@r²SCAN dielectric matrix at one q-point with its ground state (10 atoms, 2 k-points, 1,098 empty bands, 150 eV screening cutoff): 21 s on 16 vCPUs (AMD EPYC).", "Our DFT code, DD-RSH-CAM single point (10 atoms, 72 k-points): 3.6 min on 16 vCPUs (AMD EPYC).", "Our DFT code, DD-RSH-CAM's screened stand-in single point with band energies (10 atoms, 72 k-points, bands at 2 k-points): 3.4 min on 16 vCPUs (AMD EPYC).", "Our DFT code, r²SCAN single point, 2 runs (10 atoms): 7 s (36 k-points) and 13 s (144 k-points) on 4 vCPUs (AMD EPYC).", "Our DFT code, r²SCAN single point with band energies (10 atoms, 96 k-points, bands at 139 k-points): 12 s on 16 vCPUs (AMD EPYC).", "Our DFT code, r²SCAN single point with band energies, 2 runs (10 atoms): 13 s (72 k-points, bands at 4 k-points) and 18 s (96 k-points, bands at 40 k-points) on 4 vCPUs (AMD EPYC).", "Our DFT code, HSE06 single point with band energies (10 atoms, 72 k-points, bands at 2 k-points): 2.9 min on 16 vCPUs (AMD EPYC).", "Our DFT code, r²SCAN DFPT Γ-point phonons, permittivity and Born charges with their ground state (10 atoms, 96 k-points, further k-points of its own for the field's response): 82 s on 16 vCPUs (AMD EPYC).", "pydefect, finite-size charge corrections, 17 runs: 2 to 3 s each on 4 vCPUs, summing to 40 s.", "Its runs, timed or not, include those on the perfect crystal, and the semilocal search for the defect's structures."]}}